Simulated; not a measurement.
{"formula": "HfFeRhSn", "space_group": "F-43m", "property": "optical response and colour of a metal", "method": {"name": "r²SCAN", "program": "dft", "known_error": "In our tests on 21 metals, its reflectance near 633 nm missed the measured one by 4 percentage points in the median, but by 19 to 28 in copper, TiN and AuAl₂, and in an earlier test by 38 in VN."}, "notes": ["The spectrum is that of independent particles, without local fields or spin–orbit coupling. The free electrons' damping isn't calculated, but taken as 0.1 eV. The transitions between bands are smeared by 0.1 eV, and their lifetimes, which would smooth peaks and dips, are left out.", "A reflectance is a flat surface's at normal incidence, and the colour is that of its mirror reflection in daylight. They and ε are means over polarisations. The film is free-standing and has that mean ε, and the sunlight is AM1.5G. The sphere is far smaller than the wavelength, and a value for a range is a mean over photon energy. The dip is the lowest clear local minimum from 390 to 750 nm, and its place is only rough.", "These are the figures of the magnetic order that is given, and can change much with that order. The plasma energy and colour can be far off if the moments are false. Its magnetic order, with its orbitals, has less symmetry than the structure, and so adds to any difference between polarisations. Domains, or warmth, would average that part out.", "The lowest plasmon is taken as the first energy at which ε₁ rises through zero with an ε₂ under 2, or under 5 if that zero is sharp. The strongest peak of energy loss can lie far higher. Over 8 eV ε₁ often grazes zero, so the plasmon can be many eV wide, and another zero could have counted. Its energy hasn't been tested against measurement.", "The remaining notes are on the crystal's structure and ground state.", "r²SCAN puts the magnetic metals Cr, Fe and Co too low in energy beside many of their compounds, so one that has been made can seem unstable, most of all where that element is among its competing phases.", "r²SCAN can give a metal moments that are too large, or that the real one lacks, and can choose the wrong order."], "caution": "The crystal's structure or ground state is in some doubt; see the notes after the results.", "structure": {"cell": {"a": 6.376}, "sites": [["Hf", "4a", 0, 0, 0], ["Fe", "4c", 0.25, 0.25, 0.25], ["Rh", "4d", 0.75, 0.75, 0.75], ["Sn", "4b", 0.5, 0.5, 0.5]], "relaxed_in": "r²SCAN", "starting_structure": "a calculated one from the Open Quantum Materials Database"}, "values": {"unscreened_plasma_energy_of_free_electrons_eV": 2.87, "polarisation_of_plasmon_and_onset": "in the direction in which the crystal conducts best", "lowest_plasmon_eV": 15.43, "interband_onset_eV": null, "reflectance_percent": {"450 nm": 45, "550 nm": 41, "633 nm": 40, "650 nm": 42}, "permittivity_at_633_nm": {"ε1": 5.3, "ε2": 12}, "dip_in_reflectance": {"wavelength_nm": 600, "reflectance_percent": 38}, "interband_ε2": {"0.5 eV": 55, "0.75 eV": 32, "1 eV": 26, "1.25 eV": 19, "1.5 eV": 19, "2 eV": 11, "3 eV": 14, "5 eV": 12}, "colour_CIELAB": {"L*": 70, "a*": -1, "b*": -5, "C*": 5}, "sunlight_absorbed_by_an_opaque_piece_percent": 52, "daylight_through_a_10_nm_film_percent": 32, "width_of_hyperbolic_range_eV": null, "absorption_of_a_small_sphere_in_water_um2_per_um3": {"400 to 700 nm": 11, "700 to 1350 nm": 5.9}, "mean_interband_ε2_from_800_to_2500_nm": 28}, "ground_state": {"method": "r²SCAN", "program": "dft", "energy_above_hull_meV_per_atom": 76, "magnetic_order": "antiferromagnetic"}, "notes_on_the_results": {"notes": ["The free electrons' plasma energy is 2.87 eV (3.0 along a, 3.0 along b and 2.6 along c). The plasmon is given for light polarised in the direction in which the crystal conducts best. That polarisation's ε₁ first rises through zero at 0.80 eV, but with an ε₂ of 29 that is too damped to count as a plasmon. The lowest zero that is sharp, or has little loss, is the plasmon at 15.43 eV.", "Up to 8 eV, the mean ε₂ of the transitions between bands has local peaks of 54 at 0.5 eV and 17 at 3.9 eV. For light polarised in the direction in which the crystal conducts best, the ε₂ of the transitions between bands is already over 1 at 0.3 eV, the lowest energy that is looked at, so no onset is given. A clear window, in which it stays under 1 just above the plasmon, is looked for only where the plasmon lies under 5 eV.", "At 633 nm, depending on the polarisation, the reflectance runs from 37 to 41%, a contrast of 5 points by the unrounded values.", "Between 0.5 and 5 eV, a small sphere of it in water absorbs with its most prominent peak at 1.93 eV, where its cross-section for each volume is 11 μm² per μm³ and ε is 5.2 + 11i for the polarisation that absorbs most. By 5 eV that cross-section has risen further, to 40. The sphere's plasmon needs ε₁ near −3.5 and a small ε₂.", "From 0.3 eV, the lowest energy that is looked at, to 0.57 eV, ε₁ is negative for one polarisation and positive for another, and that is the widest of several such stretches. But to count as hyperbolic it has to be larger in size than ε₂ in both, and no such range is 0.05 eV wide. Within that stretch it comes nearest at 0.33 eV, where ε is −24 + 63i along a and 23 + 60i along c.", "The order of its spins splits polarisations that the structure makes alike, so its contrast between polarisations and any hyperbolic range may owe something to that order, and aren't given as values.", "The remaining notes are on the crystal's structure and ground state.", "In its magnetic order, a distortion strains the crystal by up to 0.2%, which is averaged out in the structure that is given."]}, "run_times": {"this_property": ["r²SCAN single point with independent-particle optics (8 atoms, 640 k-points, 320-point k-mesh for the optics, 144 bands, k·p interpolation between the k-points, spin-polarised): 2.6 min on 4 vCPUs (AMD EPYC)."]}}